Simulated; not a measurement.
{"formula": "Na4Sc3NpSe8", "space_group": "R-3m", "property": "magnetic ground state among collinear orders", "method": {"name": "r²SCAN", "program": "dft", "known_error": "On compounds of Ce, Yb and the actinides in our tests, it told rightly whether a magnet has a net moment or is an antiferromagnet in 29 of 41, and gave moments to 30 of 43 that have no magnetic order."}, "notes": ["The moments are spins alone, and a site's is that within a sphere whose radius is about 0.4 of its atom's shortest bond.", "The values with spin–orbit coupling rest on a further run, with no atom moved and the spins started along c. All the others leave it out. A small change in an actinide's spin doesn't show that the coupling matters little.", "A partly filled 5f shell has several states in r²SCAN, and a calculation can end in one that is up to 0.1 eV per atom above the lowest, with another gap and another ranking of the magnetic orders.", "The moments on neptunium are the spins alone, without the orbital moment, which opposes the spin and is usually as large or larger. The real moments on neptunium, and their order, may be quite different, or they may vanish.", "r²SCAN puts the filled 5f levels of neptunium too high and the empty ones too low, so the real gap may be much wider than r²SCAN's.", "With spin–orbit coupling a gap in r²SCAN is usually too narrow, so it needn't be nearer the real one than the gap without."], "caution": "Some of these results are doubtful; see the notes after them.", "values": {"magnetic_order": "antiferromagnetic", "kind_of_order_is_decided_in_this_method": null, "net_moment_μB_per_formula_unit": 0.0, "site_moments_μB": {"Np": [3.66, -3.66]}, "with_spin_orbit": {"sizes_of_spin_moments_μB": {"Np": 3.5}}, "without_it_on_the_same_k_points": {"sizes_of_spin_moments_μB": {"Np": 3.66}}, "list_of_orders": null}, "structure": {"cell": {"a": 8.03, "c": 20.691}, "sites": [["Na", "3a", 0, 0, 0], ["Na", "9e", 0.5, 0, 0], ["Sc", "9d", 0.5, 0, 0.5], ["Np", "3b", 0, 0, 0.5], ["Se", "6c", 0, 0, 0.2393], ["Se", "18h", 0.1586, 0.8414, 0.0916]], "relaxed_in": "r²SCAN", "starting_structure": "a calculated one from the Alexandria database"}, "ground_state": {"method": "r²SCAN", "program": "dft", "energy_above_hull_meV_per_atom": 18}, "notes_on_the_results": {"notes": ["Spins are opposed in 2/3 of the Np–Np pairs at 8.03 Å and in 1/3 at 8.31 Å. The spins form alternating (101) layers, 6.6 Å apart. With its spins parallel, the net moment is 4.00 μB per formula unit, which counts the spin outside the spheres too.", "This is the lowest state found from four collinear starts.", "The runs that ranked the magnetic orders may have filled the f orbitals differently, so their differences in energy aren't given. Another order may be as low or lower, so the one that is given isn't established.", "The ground state's band edges weren't searched for again with spin–orbit coupling, so its gap with that may be too wide.", "A run with spin–orbit coupling can settle in several states, so it was started both afresh and from the saved density of a run without the coupling. The start from the density gives the values with the coupling, since it ended 54 meV per Np atom below the fresh start, which had a gap of 0.52 eV. These starts can't rule out a still lower state. Each run that read the density was on the DFT code, and its time includes a repeat of the run that saved it."]}}